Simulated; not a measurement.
{"formula": "Ca3Si2O7", "space_group": "Ima2", "property": "phonon spectrum", "method": {"name": "harmonic phonons by finite displacements in r²SCAN", "program": "The DFT code for the forces and phonopy 4.13 for the interpolation, with our own scripts for the force constants and sums", "known_error": "In our tests of r²SCAN on insulators without moments, the highest optical frequency at Γ, without any longitudinal shift, was typically 1.3% from the measured one (91 crystals) and the entropy at 298 K 1.2% (62), with nine in ten within about 6 and 4%, but one soft polar mode was 30% too low."}, "notes": ["The force constants are from frozen waves at 5 distinct wavevectors, on a superlattice that is at least 10 Å across. One 10.5 Å across wasn't run, since it might have passed our limits on one calculation's memory, time or number of runs.", "The LO–TO splitting is from Born charges and ε∞ found by perturbation theory with r²SCAN.", "The optical frequencies at Γ are without the shift of the longitudinal modes.", "The sums over the modes are given whether or not the crystal survives to each temperature, and leave out anharmonicity and thermal expansion.", "An instability between the calculated wavevectors could be missed, as could a weak one to a uniform strain.", "The Debye temperature is that of a Debye spectrum with the same mean frequency, and can lie far from the usual one, which rests on the sound waves.", "The dispersion's lines are in the reciprocal axes of the conventional cell, and run from Γ up to the wave that doubles the primitive cell. A point with * is interpolated, which is least sure for the lowest branches, and can make a real mode imaginary. At ζ = 0 the longitudinal modes have their shift for that direction. Only the lowest and the highest modes are listed, and … stands for the rest.", "Wavevectors q are in the reciprocal axes of the conventional cell. After ≡ comes the shortest equivalent one.", "The remaining notes are on the crystal's structure and ground state.", "The gap in r²SCAN is typically 20 to 30% too narrow, by our tests."], "values": {"has_imaginary_modes": false, "highest_frequency_cm-1": 1075, "optical_frequencies_at_gamma_cm-1": [86, 92, 95, 110, 111, 115, 117, 126, 126, 128, 129, 142, 144, 147, 150, 153, 153, 161, 162, 170, 176, 180, 180, 181, 185, 190, 193, 198, 198, 201, 205, 205, 209, 218, 219, 223, 230, 233, 241, 241, 244, 244, 246, 252, 253, 253, 254, 256, 257, 264, 269, 272, 273, 278, 278, 282, 283, 284, 298, 298, 299, 301, 306, 318, 318, 321, 330, 332, 337, 341, 345, 350, 352, 356, 361, 362, 374, 389, 391, 396, 398, 399, 412, 413, 421, 423, 430, 430, 435, 470, 476, 478, 480, 495, 507, 507, 510, 520, 525, 528, 534, 543, 546, 560, 562, 563, 569, 576, 586, 666, 676, 706, 708, 821, 822, 826, 830, 849, 851, 864, 880, 885, 888, 896, 898, 904, 914, 921, 928, 931, 944, 947, 956, 973, 973, 979, 993, 995, 1015, 1041, 1046], "highest_longitudinal_frequency_at_gamma_cm-1": 1075, "frequencies_at_zone_boundary_cm-1": {"q = (0, 0, 1) ≡ (1, 0, 0)": [55, 60, 61, 65, 74, 81, 105, 105, 113, 115, 120, 130, 134, 135, 138, 139, 141, 151, 155, 156, 164, 170, 175, 176, 177, 181, 184, 192, 193, 196, 197, 203, 207, 209, 211, 212, 214, 221, 223, 226, 227, 229, 230, 241, 245, 252, 252, 253, 254, 254, 259, 266, 269, 269, 271, 274, 277, 279, 282, 286, 293, 294, 298, 299, 308, 310, 314, 320, 326, 330, 337, 339, 340, 342, 347, 353, 357, 360, 379, 381, 384, 390, 396, 399, 406, 412, 418, 422, 424, 428, 432, 433, 472, 476, 479, 501, 505, 508, 514, 519, 522, 522, 531, 532, 546, 550, 556, 560, 563, 566, 575, 588, 666, 677, 707, 708, 821, 824, 826, 851, 852, 852, 865, 877, 884, 896, 898, 905, 913, 915, 928, 931, 936, 944, 954, 960, 974, 977, 979, 994, 995, 1017, 1039, 1060], "q = (1/2, 0, 1/2)": [60, 60, 67, 67, 84, 84, 102, 102, 105, 105, 117, 117, 127, 127, 147, 147, 152, 152, 161, 161, 169, 169, 172, 172, 176, 176, 187, 187, 193, 193, 197, 197, 204, 204, 209, 209, 220, 220, 222, 222, 229, 229, 240, 240, 248, 248, 251, 251, 255, 255, 263, 263, 270, 270, 273, 273, 279, 279, 285, 285, 290, 290, 299, 299, 314, 314, 323, 323, 331, 331, 337, 337, 342, 342, 351, 351, 361, 361, 372, 372, 391, 391, 397, 397, 408, 408, 418, 418, 428, 428, 432, 432, 476, 476, 481, 481, 506, 506, 511, 511, 524, 524, 530, 530, 547, 547, 560, 560, 566, 566, 588, 588, 672, 672, 707, 707, 822, 822, 831, 831, 853, 853, 875, 875, 888, 888, 899, 899, 909, 909, 930, 930, 939, 939, 960, 960, 976, 976, 989, 989, 1014, 1014, 1046, 1046], "q = (0, 1/2, 1/2)": [77, 85, 97, 101, 106, 113, 116, 119, 121, 124, 132, 133, 138, 141, 144, 144, 148, 152, 155, 158, 163, 164, 169, 171, 174, 177, 181, 181, 186, 186, 190, 192, 196, 196, 201, 204, 206, 210, 213, 213, 218, 223, 225, 229, 233, 233, 242, 244, 245, 249, 255, 257, 257, 263, 264, 268, 268, 273, 280, 281, 283, 289, 291, 295, 302, 306, 307, 316, 331, 334, 335, 337, 344, 346, 354, 355, 355, 365, 371, 378, 385, 385, 407, 410, 416, 421, 423, 431, 440, 443, 444, 446, 471, 476, 481, 485, 499, 501, 505, 506, 515, 516, 520, 520, 525, 525, 550, 552, 565, 566, 583, 586, 659, 660, 724, 725, 822, 824, 828, 829, 850, 853, 870, 871, 887, 889, 898, 898, 902, 903, 928, 931, 933, 936, 964, 964, 993, 994, 1005, 1011, 1012, 1019, 1051, 1053], "q = (1/2, 1/2, 0)": [85, 88, 102, 105, 106, 107, 115, 117, 121, 123, 127, 135, 136, 136, 141, 145, 146, 155, 158, 158, 162, 166, 167, 172, 172, 176, 177, 184, 187, 187, 192, 192, 194, 200, 201, 205, 208, 211, 212, 216, 217, 222, 222, 227, 233, 237, 237, 243, 247, 253, 254, 254, 256, 259, 263, 266, 269, 270, 280, 282, 283, 292, 295, 296, 302, 307, 311, 314, 330, 334, 337, 337, 345, 349, 353, 354, 359, 362, 372, 375, 383, 385, 404, 412, 415, 421, 424, 426, 437, 443, 446, 448, 472, 474, 478, 491, 499, 502, 505, 506, 514, 516, 518, 520, 524, 526, 548, 553, 562, 571, 584, 585, 659, 660, 724, 726, 823, 823, 824, 832, 851, 852, 864, 877, 887, 889, 897, 898, 902, 902, 922, 926, 938, 942, 961, 968, 991, 992, 1006, 1010, 1012, 1020, 1051, 1052]}, "dispersion_cm-1": {"(ζ, 0, 0)": {"ζ = 0": [0, 0, 0, 90, 92, 95, 110, 111, 115, 118, 126, 128, 129, 134, 143, 144, 147, "…", 993, 995, 1015, 1041, 1060], "ζ = 1/2*": [29, 33, 49, 81, 82, 88, 102, 111, 114, 118, 128, 130, 132, 133, 138, "…", 993, 995, 1016, 1040, 1060], "ζ = 1": [55, 60, 61, 65, 74, 81, 105, 105, 113, 115, 120, 130, 134, 135, 138, "…", 994, 995, 1017, 1039, 1060]}, "(0, ζ, 0)": {"ζ = 0": [0, 0, 0, 86, 93, 95, 110, 112, 115, 117, 126, 126, 129, 129, 142, 146, 147, "…", 995, 1008, 1015, 1046, 1075], "ζ = 1/2*": [83, 88, 104, 105, 106, 108, 113, 117, 119, 124, 130, 133, 136, 138, 141, "…", 1010, 1011, 1020, 1051, 1053], "ζ = 1": [55, 60, 61, 65, 74, 81, 105, 105, 113, 115, 120, 130, 134, 135, 138, "…", 994, 995, 1017, 1039, 1060]}, "(0, 0, ζ)": {"ζ = 0": [0, 0, 0, 86, 92, 95, 110, 111, 116, 117, 126, 127, 128, 129, 142, 144, 147, "…", 993, 1015, 1018, 1041, 1046], "ζ = 1/2*": [50, 59, 73, 74, 79, 88, 97, 98, 104, 107, 116, 118, 129, 136, 142, "…", 990, 1010, 1018, 1042, 1048], "ζ = 1": [55, 60, 61, 65, 74, 81, 105, 105, 113, 115, 120, 130, 134, 135, 138, "…", 994, 995, 1017, 1039, 1060]}}, "density_of_states": {"bin_width_cm-1": 100, "percent_of_modes": [3, 19, 21, 13, 10, 11, 1, 1, 8, 8, 3]}, "mean_frequency_cm-1": 431, "mean_frequency_by_element_cm-1": {"Ca": 223, "Si": 585, "O": 477}, "debye_temperature_of_the_mean_frequency_K": 827, "widest_gap_cm-1": 95, "branch_groups": [{"branches": 92, "range_cm-1": [0, 448], "kinetic_energy_percent": {"O": 51, "Ca": 38, "Si": 10}}, {"branches": 20, "range_cm-1": [470, 596], "kinetic_energy_percent": {"O": 78, "Si": 19}}, {"branches": 2, "range_cm-1": [659, 677], "kinetic_energy_percent": {"O": 59, "Si": 40}}, {"branches": 2, "range_cm-1": [706, 726], "kinetic_energy_percent": {"O": 57, "Si": 42}}, {"branches": 26, "range_cm-1": [821, 1021], "kinetic_energy_percent": {"O": 68, "Si": 32}}, {"branches": 2, "range_cm-1": [1039, 1075], "kinetic_energy_percent": {"O": 54, "Si": 45}}], "zero_point_energy_meV_per_atom": 80.2, "vibrational_free_energy_meV_per_atom": {"50 K": 80, "100 K": 79, "200 K": 71, "298 K": 57, "600 K": -20, "1000 K": -175}, "vibrational_entropy_J_per_K_mol_atoms": {"50 K": 0.8, "100 K": 3.7, "200 K": 10.8, "298 K": 17.0, "600 K": 31.1, "1000 K": 42.9}, "isochoric_heat_capacity_J_per_K_mol_atoms": {"50 K": 2.1, "100 K": 6.9, "200 K": 13.7, "298 K": 17.5, "600 K": 22.3, "1000 K": 23.9}, "isochoric_specific_heat_at_298_K_J_per_g_K": 0.728, "mean_on_site_force_constant_N_per_m": {"Ca": 139, "Si": 741, "O": 284}, "rms_displacement_along_one_axis_at_298_K_Å": {"Ca": 0.085, "Si": 0.07, "O": 0.089}, "rms_displacement_along_one_axis_at_0_K_Å": {"Ca": 0.048, "Si": 0.042, "O": 0.057}, "rms_displacement_by_axis_at_298_K_Å": {"Ca": {"a": 0.087, "b": 0.082, "c": 0.085}, "Si": {"a": 0.072, "b": 0.065, "c": 0.072}, "O": {"a": 0.093, "b": 0.084, "c": 0.089}}}, "measured": ["Measured on Ca3Si2O7 (P21/c): heat capacity 51.24 cal/(mol K) (298 K).", "Measured on Ca3Si2O7 (rankinite, P21/c): standard entropy 50.38 cal/(mol K) (298 K)."], "structure": {"cell": {"a": 21.97, "b": 5.084, "c": 11.436}, "sites": [["Ca", "4a", 0, 0, 0], ["Ca", "4b", 0.25, 0.0011, 0.2984], ["Ca", "8c", 0.1043, 0.5031, 0.23], ["Ca", "8c", 0.1682, 0.5032, 0.5231], ["Si", "4a", 0, 0, 0.2527], ["Si", "4b", 0.25, 0.5728, 0.1092], ["Si", "8c", 0.1004, 0.0588, 0.4204], ["O", "4b", 0.25, 0.2473, 0.6095], ["O", "4b", 0.25, 0.7078, 0.9779], ["O", "8c", 0.041, 0.1878, 0.3429], ["O", "8c", 0.0419, 0.6788, 0.6716], ["O", "8c", 0.0917, 0.1931, 0.5476], ["O", "8c", 0.0962, 0.7426, 0.4156], ["O", "8c", 0.1589, 0.1983, 0.3584], ["O", "8c", 0.1912, 0.7032, 0.176]], "relaxed_in": "r²SCAN", "starting_structure": "a measured one from the Crystallography Open Database"}, "ground_state": {"method": "r²SCAN", "program": "dft", "energy_above_hull_meV_per_atom": 1, "magnetic_order": "none"}, "notes_on_the_results": {"notes": ["The zone's boundary is listed only where a wave doubles the cell. The softest mode there has 50% of its kinetic energy on Ca, 35% on O and 15% on Si, and moves the atoms mostly along c."]}, "run_times": {"this_property": ["r²SCAN single point (48 atoms, 24 k-points): 63 s on 4 vCPUs (AMD EPYC).", "r²SCAN single point, 337 runs: from 18 s (48 atoms, 24 k-points) to 2.9 min (96 atoms, 12 k-points) on 16 vCPUs (AMD EPYC), summing to 3.8 h.", "r²SCAN DFPT permittivity and Born charges with their ground state (48 atoms, 24 k-points, further k-points of its own for the field's response): 58 s on 16 vCPUs (AMD EPYC).", "phonopy, phonon spectrum and thermal properties from given force constants (48 atoms): 72 s on 4 vCPUs (Intel Xeon).", "phonopy, phonon density of states from given force constants (48 atoms): 26 s on 4 vCPUs (Intel Xeon).", "phonopy, phonon dispersion from given force constants (48 atoms): 3 s on 4 vCPUs (Intel Xeon).", "Together these used 61 vCPU-hours."]}}